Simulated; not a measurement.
{"formula": "CuCoSnS4", "space_group": "Imma", "property": "band gap", "method": {"name": "HSE06, without phonons or spin–orbit coupling, but for the values that name the coupling", "program": "dft", "known_error": "In our tests on eight compounds of Cr, Fe, Co or Ni without moments, HSE06's gap was always wider than the measured one, by 0.5 to 2.3 eV, about as much as it lay above plain r²SCAN's."}, "notes": ["If this gap lies between the filled and the empty d levels of Co, HSE06 may overstate it, since in pyrite it sets such levels over 1 eV farther apart than GW does (Zhang and Jiang, 2021, Front. Chem. 9, 747972).", "The change that spin–orbit coupling makes to the gap is from HSE06 made self-consistent with it."], "values": {"band_gap_eV": 1.39, "gap_type": "direct", "valence_top_at": "Γ", "conduction_bottom_at": "Γ", "least_direct_gap_eV": 1.39, "band_gap_with_spin_orbit_eV": 1.39, "least_direct_gap_with_spin_orbit_eV": 1.39}, "structure": {"cell": {"a": 7.002, "b": 7.135, "c": 9.988}, "sites": [["Cu", "4e", 0, 0.25, 0.6321], ["Co", "4c", 0.25, 0.25, 0.25], ["Sn", "4a", 0, 0, 0], ["S", "8h", 0, 0.0318, 0.2519], ["S", "8i", 0.2454, 0.25, 0.4804]], "relaxed_in": "r²SCAN", "starting_structure": "a calculated one from the Alexandria database"}, "ground_state": {"method": "r²SCAN", "program": "dft", "energy_above_hull_meV_per_atom": 3, "band_gap_eV": 0.57, "band_gap_with_spin_orbit_eV": 0.56, "magnetic_order": "none"}, "run_times": {"this_property": ["HSE06 single point with band energies, 2 runs (14 atoms): 17 s (16 k-points, bands at 2 k-points) and 49 s (4×4×4 k-mesh, bands at 4 k-points) on 16 vCPUs (AMD EPYC).", "HSE06+SOC single point with band energies (14 atoms, 16 k-points, bands at 2 k-points): 2.0 min on 16 vCPUs (AMD EPYC).", "Together these used 50 vCPU-minutes."]}}